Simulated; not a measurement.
{"formula": "Bi2ZnCrO6", "space_group": "P1", "property": "magnetic ground state among collinear orders", "method": {"name": "r²SCAN+U (U = 1 eV on Cr)", "program": "dft", "known_error": "On oxides and halides with a U in our tests, it told rightly whether a magnet has a net moment or is an antiferromagnet in 158 of 184, missed measured ordered moments by 0.3 μB on average, and gave an order to 10 of 11 that really have none. Its competing phases and elements may have used any of our builds. Put on one zero, their energies agreed within 0.13 meV per atom in nine of ten, but about one magnetic run in fifty ended in another state."}, "notes": ["The moments are spins alone, and a site's is that within a sphere whose radius is about 0.4 of its atom's shortest bond.", "A label such as O1 counts that element's sites, in the structure's order.", "The values with spin–orbit coupling rest on a further run, with no atom moved and the spins started along c. All the others leave it out.", "With a U, an order of the d orbitals can distort a crystal far more than it really does."], "caution": "Some of these results are doubtful; see the notes after them.", "structure": {"cell": {"a": 5.391, "b": 5.468, "c": 5.691, "alpha": 117.17, "beta": 117.55, "gamma": 90.11}, "sites": [["Bi", "1a", 0, 0, 0], ["Bi", "1a", 0.4728, 0.501, 0.971], ["Zn", "1a", 0.723, 0.1921, 0.4595], ["Cr", "1a", 0.1701, 0.6426, 0.3863], ["O", "1a", 0.3279, 0.8287, 0.7936], ["O", "1a", 0.3781, 0.3447, 0.389], ["O", "1a", 0.4111, 0.8259, 0.3299], ["O", "1a", 0.8534, 0.3712, 0.2764], ["O", "1a", 0.8893, 0.8638, 0.2877], ["O", "1a", 0.9951, 0.3651, 0.8997]], "relaxed_in": "r²SCAN+U (U = 1 eV on Cr)", "starting_structure": "a calculated one from the Alexandria database"}, "values": {"magnetic_order": "ferromagnetic", "kind_of_order_is_decided_in_this_method": true, "net_moment_μB_per_formula_unit": 2.0, "magnetisation_T": 0.18, "site_moments_μB": {"Cr": 1.65, "O1": -0.06, "O3": -0.04, "O4": -0.04}, "with_spin_orbit": {"sizes_of_spin_moments_μB": {"Cr": 1.65}, "net_spin_moment_μB_per_formula_unit": 1.99}, "without_it_on_the_same_k_points": {"sizes_of_spin_moments_μB": {"Cr": 1.65}, "net_spin_moment_μB_per_formula_unit": 2.0}, "list_of_orders_from_another_structure_or_filling": [{"order": "parallel spins", "energy_meV_per_magnetic_atom": 0}, {"order": "spins opposed in none of the Cr–Cr pairs at 5.61 Å and all at 5.72 Å", "energy_meV_per_magnetic_atom": 25}, {"order": "spins opposed in 2/3 of the Cr–Cr pairs at 5.61 Å and 1/3 at 5.72 Å", "energy_meV_per_magnetic_atom": 62}, {"order": "spins opposed in 2/3 of the Cr–Cr pairs at 5.61 Å and 2/3 at 5.72 Å", "energy_meV_per_magnetic_atom": 73}]}, "ground_state": {"method": "r²SCAN+U", "program": "dft", "energy_above_hull_meV_per_atom": 86}, "notes_on_the_results": {"notes": ["By their coarse meshes of k-points, the list's energies can be several meV off.", "The runs in the list of orders had another structure, spin state or filling of the orbitals than the ground state, so their energies don't measure the coupling of its spins.", "The crystal's relaxation began in space group R3 with 10 atoms in the primitive cell, and didn't keep that symmetry.", "This is the lowest state found from 16 collinear starts. The list's distances and energies, per Cr, are from rougher runs with fewer k-points, on one structure from earlier in the search, far from the final one. With the two compared states relaxed and with the full k-points, the best other state (spins opposed in 2/3 of the pairs at 5.61 Å and 2/3 at 5.72 Å) lies 3.7 meV per Cr higher.", "Parallel spins gain 60 meV per Cr on leaving the crystal's symmetry, under which the electrons share a degenerate level's orbitals equally. That comes from filling some of those orbitals rather than others, together with the distortion, and mostly from the filling if the atoms hardly move.", "The electrons with a U may settle in several states, and this is the lowest that a search found in this cell. The orbitals with a U have less symmetry than the starting structure, and the atoms were free to follow.", "In our tests on oxides of tetravalent or pentavalent Cr, so narrow a gap in r²SCAN with a U was typically a quarter of HSE06's. So it may be several times too narrow, though the only one that we could set against measurement was too wide."]}}